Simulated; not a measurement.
{"formula": "Hf2GaSb3", "space_group": "P-4m2", "property": "orbital make-up of the electronic states", "method": {"name": "r²SCAN, with Löwdin's projections of the states", "program": "our DFT code", "known_error": "In our tests on 61 crystals, our DFT code and VASP agreed within 0.05 eV on a centre and 1 point on a share nine times in ten, but another choice of orbitals often changes a share by 10 to 60% of itself, and typically moves a centre by 0.1 eV, or by 0.3 for an early metal's d and 0.7 for a metal's p."}, "notes": ["Our DFT code projects the states on free atoms' orbitals, made orthogonal by Löwdin's method, and our own script averages over energy, so counts and shares are approximate.", "A shell's centre is the mean energy of the middle 80% of its filled states, over all its element's atoms, and its marks are the means around their 10% and 90% points. Its count includes its share of the bonds, so a formally empty shell has one too.", "Energies are from the Fermi level, and states are counted down to −17 eV. A shell may have gaps between its marks, so its centre is a mean and needn't be a level. Weight in a distant band can pull a mark far out, and the centre too.", "Densities of states are of both spins, and are converged to about 5%, except beside narrow peaks and in dips. Those at the Fermi level are averaged over about 0.1 eV, so beside a steep edge they take in its tail.", "The rest of the states lies in shells that aren't named, such as most elements' outer s, or in no orbital, as between the atoms. Most metals' empty p shells aren't projected on, so their neighbours' counts and shares take in part of that weight.", "These states are calculated without spin–orbit coupling, which would split Hf 5d and Sb 5p."], "values": {"filled_shells": {"Hf 5d": {"electrons_per_atom": 3.2, "centre_eV": -2.27, "lower_mark_eV": -7.4, "upper_mark_eV": -0.5}, "Ga 4s": {"electrons_per_atom": 1.2, "centre_eV": -6.42, "lower_mark_eV": -11.0, "upper_mark_eV": -2.1}, "Ga 4p": {"electrons_per_atom": 2.3, "centre_eV": null, "lower_mark_eV": null, "upper_mark_eV": -0.6}, "Sb 5s": {"electrons_per_atom": 1.5, "centre_eV": -9.47, "lower_mark_eV": -11.4, "upper_mark_eV": -5.3}, "Sb 5p": {"electrons_per_atom": 3.4, "centre_eV": -3.02, "lower_mark_eV": -6.4, "upper_mark_eV": -1.0}}, "states_at_the_fermi_level_per_eV_per_atom": 0.34, "mean_states_per_eV_per_atom_in_ranges_from_the_fermi_level": {"−1.5 to 0 eV": 0.61, "−0.3 to 0 eV": 0.38, "0 to 0.3 eV": 0.32, "0 to 1.5 eV": 0.28}, "shares_at_the_fermi_level_percent": {"Hf 5d": 51, "Sb 5p": 29, "Ga 4p": 11, "Ga 4s": 2, "Sb 5s": 2, "the rest": 4}, "states_at_the_fermi_level_per_eV_per_atom_of_its_element": {"Hf 5d": 0.51, "Ga 4s": 0.05, "Ga 4p": 0.23, "Sb 5s": 0.015, "Sb 5p": 0.19}}, "structure": {"cell": {"a": 3.908, "c": 8.685}, "sites": [["Hf", "2g", 0, 0.5, 0.2605], ["Ga", "1a", 0, 0, 0], ["Sb", "1b", 0.5, 0.5, 0], ["Sb", "2g", 0, 0.5, 0.6151]], "relaxed_in": "r²SCAN", "starting_structure": "a calculated one from the Materials Project"}, "ground_state": {"method": "r²SCAN", "program": "our DFT code", "energy_above_hull_meV_per_atom": 0, "magnetic_order": "none"}, "notes_on_the_results": {"notes": ["Part of Ga 4p lies far down, among the s bands, which pull its lower mark down to −10.6 eV, and can pull its centre too, which comes out at −3.70 eV, so neither is given as a value.", "Within 1.5 eV of the Fermi level the density of states, per eV and atom and averaged over about 0.1 eV, is highest (0.99) at the lower end of that range. Within 1.5 eV of the Fermi level it is lowest (0.13) at +1.15 eV."]}, "run_times": {"this_property": ["Our DFT code, r²SCAN single point with density of states (6 atoms, 324 k-points, 2,312-point k-mesh for the density of states): 38 s on 4 vCPUs (AMD EPYC)."]}}